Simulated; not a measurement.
{"formula": "C7H3Cl2NO", "space_group": "P-1", "property": "spin–orbit splittings at the band edges", "method": {"name": "r²SCAN with spin–orbit coupling", "program": "dft", "known_error": "In our tests on 11 semiconductors with no atom heavier than tellurium, r²SCAN's split-off energies were typically 5% under the measured ones (in Carrier and Wei, arXiv:cond-mat/0403409), while its gaps are usually too narrow, and its spin splittings have had only one test against measurement (Sakano et al., arXiv:1205.3005)."}, "notes": ["The bands, and so the gap, were made self-consistent with spin–orbit coupling, with no atom moved.", "The crystal has an inversion, which with time reversal keeps every level twofold, so no band's spins are split.", "Coordinates of k are in the reciprocal axes of the conventional cell.", "The remaining notes are on the crystal's structure and ground state.", "In a crystal of molecules, the gap in r²SCAN+rVV10 was typically 35 to 45% narrower than by G₀W₀ in our tests."], "structure": {"cell": {"a": 7.139, "b": 8.918, "c": 12.017, "alpha": 78.49, "beta": 75, "gamma": 73.76}, "sites": [["C", "2i", 0.1144, 0.2554, 0.143], ["C", "2i", 0.1445, 0.4057, 0.1215], ["C", "2i", 0.1758, 0.0005, 0.0773], ["C", "2i", 0.1997, 0.1566, 0.0569], ["C", "2i", 0.235, 0.1707, 0.435], ["C", "2i", 0.2428, 0.0112, 0.4577], ["C", "2i", 0.2484, 0.4092, 0.4997], ["C", "2i", 0.2498, 0.2468, 0.5222], ["C", "2i", 0.2524, 0.465, 0.0142], ["C", "2i", 0.2636, 0.9233, 0.5667], ["C", "2i", 0.2745, 0.1623, 0.631], ["C", "2i", 0.2828, 0.0031, 0.6516], ["C", "2i", 0.3101, 0.2111, 0.9494], ["C", "2i", 0.3325, 0.3635, 0.9285], ["H", "2i", 0.0236, 0.2165, 0.225], ["H", "2i", 0.2218, 0.2351, 0.3499], ["H", "2i", 0.2173, 0.6761, 0.0508], ["H", "2i", 0.2572, 0.7193, 0.5316], ["H", "2i", 0.2909, 0.2207, 0.6974], ["H", "2i", 0.3763, 0.1345, 0.8829], ["O", "2i", 0.2672, 0.7713, 0.5945], ["O", "2i", 0.2815, 0.609, 0.9886], ["N", "2i", 0.16, 0.872, 0.0932], ["N", "2i", 0.2485, 0.5413, 0.4834], ["Cl", "2i", 0.0477, 0.5265, 0.229], ["Cl", "2i", 0.2351, 0.9128, 0.3496], ["Cl", "2i", 0.324, 0.8938, 0.7822], ["Cl", "2i", 0.4597, 0.4339, 0.7948]], "relaxed_in": "r²SCAN+rVV10", "starting_structure": "a measured one from the Crystallography Open Database"}, "values": {"r²SCAN_gap_without_the_coupling_eV": 3.28, "r²SCAN_gap_with_the_coupling_eV": 3.28, "valence_top_at": "near k = (0.46, −0.08, 0.29)", "conduction_bottom_at": "Γ", "valence_spin_splitting_meV": 0, "valence_spin_splitting_coefficient_α_eV_Å": 0, "conduction_spin_splitting_meV": 0, "conduction_spin_splitting_coefficient_α_eV_Å": 0}, "ground_state": {"method": "r²SCAN+rVV10", "program": "dft", "energy_above_hull_meV_per_atom": 298, "magnetic_order": "none"}, "notes_on_the_results": {"notes": ["Without the coupling, neither edge is a threefold level that lies clear of the other bands, so no split-off energy is given.", "The remaining notes are on the crystal's structure and ground state.", "Its volume ends 5% smaller than in the measured structure from which it began. The calculation leaves out thermal and zero-point expansion."]}, "run_times": {"this_property": ["r²SCAN single point, 2 runs (56 atoms): 17 s (18 k-points) and 52 s (72 k-points) on 16 vCPUs (Intel Xeon).", "r²SCAN single point with band energies, 3 runs (56 atoms, 18 k-points): from 21 s (bands at 15 k-points) to 54 s (bands at 95 k-points) on 16 vCPUs (Intel Xeon), summing to 1.7 min.", "r²SCAN+SOC single point with band energies (56 atoms, 18 k-points, with a search for the band edges over many further k-points): 49 s on 16 vCPUs (Intel Xeon).", "Together these used 59 vCPU-minutes."]}}